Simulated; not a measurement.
{"formula": "Cs2MgCl4", "space_group": "Pnma", "property": "refractive index and optical absorption", "method": {"name": "r²SCAN+rVV10 by independent particles, moved to HSE06's gap, without excitons, local fields, phonons or spin–orbit coupling", "program": "dft", "known_error": "In our tests on 54 crystals with direct gaps over 1.2 eV, it missed the refractive index measured below the gap by 3% on average, while Abbe numbers were about a quarter too high, and absorption near the edge was often only half the measured."}, "notes": ["The onsets rest on HSE06's gap, which is too narrow in such halides, and leave out excitons, which lower a real edge and so take back part of that error. In our tests on five, that gap lay from 1.5 eV under the measured edge of absorption to 0.3 above it.", "The remaining notes are on the crystal's structure and ground state.", "A real form can lie above another if it is made at high pressure or temperature. DFT can also misrank two forms, as r²SCAN puts rutile above anatase, and hcp Co above bcc.", "The gap of a halide in r²SCAN+rVV10 is typically 25 to 35% too narrow, by our tests."], "caution": "The crystal's structure or ground state is in some doubt; see the notes after the results.", "structure": {"cell": {"a": 9.783, "b": 7.346, "c": 12.96}, "sites": [["Cs", "4c", 0.0234, 0.25, 0.1749], ["Cs", "4c", 0.3628, 0.25, 0.9046], ["Mg", "4c", 0.2673, 0.25, 0.5776], ["Cl", "4c", 0.0032, 0.25, 0.9015], ["Cl", "4c", 0.1881, 0.25, 0.4087], ["Cl", "8d", 0.1722, -0.0049, 0.6534]], "relaxed_in": "r²SCAN+rVV10", "starting_structure": "a measured one from the Crystallography Open Database"}, "values": {"refractive_index_at_long_wavelengths": 1.61, "electronic_permittivity": 2.59, "refractive_index_at_589_nm": 1.63, "refractive_index_at_589_nm_by_polarisation": {"along a": 1.64, "along b": 1.62, "along c": 1.62}, "birefringence_at_long_wavelengths": 0.013, "birefringence_at_589_nm": 0.014, "abbe_number": 51, "onset_of_direct_absorption_at_1_per_μm_eV": 6.73, "onset_above_band_gap_eV": 0.21, "onset_of_direct_absorption_at_10_per_μm_eV": 7.64, "direct_absorption_at_589_nm_per_μm": 0, "efficiency_of_an_ideal_solar_cell_0.5_μm_thick_by_direct_absorption_percent": 0.0}, "ground_state": {"method": "r²SCAN+rVV10", "program": "dft", "energy_above_hull_meV_per_atom": 30, "magnetic_order": "none"}, "notes_on_the_results": {"notes": ["Every transition is moved up by 0.73 eV, which makes the least direct gap 6.52 eV, as in HSE06. That is also its band gap, to within 0.02 eV.", "The transition across r²SCAN+rVV10's least direct gap, at Γ, is allowed: its Kane energy 2|p|²/m is 1.03 eV, as a mean over polarisations (0.00 along a, 3.1 along b and 0.00 along c). That is summed over the 3 transitions within about 0.03 eV of the lowest.", "Some polarisation reaches 1 per μm at 6.58 eV, and at 6.80 eV all of them do, a spread of 0.23 eV. By axis, it is first reached at 6.80 eV along a, 6.58 eV along b and 6.73 eV along c.", "Up to 14 eV, the mean ε₂, smoothed, has peaks of 3.7 at 8.9 eV and 3.1 at 11.1 eV.", "The remaining notes are on the crystal's structure and ground state.", "Another structure of this formula, one built by analogy with a form of Cs₂CaCl₄, in space group I4/mmm, lies 28 meV per atom below the crystal."]}, "run_times": {"this_property": ["HSE06 single point with band energies (28 atoms, 8 k-points, bands at 5 k-points): 53 s on 32 vCPUs (AMD EPYC).", "r²SCAN+rVV10 single point with independent-particle optics, 2 runs (28 atoms, 24 k-points): 30 s (1 k-point for the optics, 97 empty bands) and 11 min (173 empty bands) on 16 vCPUs (AMD EPYC).", "Together these used 3.6 vCPU-hours."]}}